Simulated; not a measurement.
{"formula": "Ra3TiTa2O9", "space_group": "P-1", "property": "orbital make-up of the electronic states", "method": {"name": "r²SCAN+U (U = 1.4 eV on Ti), with Löwdin's projections of the states", "program": "our DFT code", "known_error": "In our tests on eleven compounds of Cr to Ni, VASP's U, which acts on other orbitals than our DFT code's, gave the d states 1 to 9 points more of the valence edge, in one made the lowest empty state another band's, and moved the d states' centre up by up to 0.4 eV and the anion's p down by up to 0.6 in the five where those were compared, while another choice of orbitals often changes a share by 10 to 60% of itself."}, "notes": ["Our DFT code projects the states on free atoms' orbitals, made orthogonal by Löwdin's method, and our own script averages over energy, so counts and shares are approximate.", "A shell's centre is the mean energy of the middle 80% of its filled states, over all its element's atoms, and its marks are the means around their 10% and 90% points. Its count includes its share of the bonds, so a formally empty shell has one too.", "What a shell has below the lowest energy that is counted, as in the 2s bands of N, O and F, is left out, so its count can be short.", "Energies are from the valence-band top, and states are counted down to −12 eV. A shell may have gaps between its marks, so its centre is a mean and needn't be a level. Weight in a distant band can pull a mark far out, and the centre too.", "The U lowers the filled states of the shell that it acts on and raises the empty ones, so these figures depend on its size.", "The shares of the highest filled and the lowest empty state are means over any states that are degenerate with them. Those within 0.3 eV can differ, since a flatter band nearby can outweigh that state.", "The rest of the states lies in shells that aren't named, such as most elements' outer s, or in no orbital, as between the atoms. Most metals' empty p shells aren't projected on, so their neighbours' counts and shares take in part of that weight.", "The empty d shell of Ra is projected on for the shares, and not for the counts.", "The d shell of Ra is wide enough to take in part of the neighbours' states, so its weight in the filled states can be too high.", "These states are calculated without spin–orbit coupling, which would split Ta 5d.", "The remaining notes are on the crystal's structure and ground state.", "Nearly all the compounds of Ra from which the hull is built are copies of like elements' compounds, so a missing competing phase is likelier than usual.", "r²SCAN+U can choose the wrong magnetic order, or give one to a crystal that really has none.", "A U can give moments to a compound with one d electron that really has none, as it does the metal SrVO₃, and VO₂, whose ions really pair.", "With a U, an order of the d orbitals can distort a crystal far more than it really does."], "caution": "The crystal's structure or ground state is in some doubt; see the notes after the results.", "values": {"filled_shells": {"Ti 3d": {"electrons_per_atom": 2.4, "centre_eV": -1.9, "lower_mark_eV": -6.2, "upper_mark_eV": -0.1}, "Ta 5d": {"electrons_per_atom": 2.4, "centre_eV": -6.23, "lower_mark_eV": -7.5, "upper_mark_eV": -3.9}, "O 2p": {"electrons_per_atom": 5.0, "centre_eV": -5.02, "lower_mark_eV": -7.1, "upper_mark_eV": -3.6}}, "shares_within_0.3_eV_of_the_valence_band_top_percent": {"Ti 3d": 76, "Ta 5d": 12, "O 2p": 9, "Ra 6d": 1, "the rest": 1}, "shares_within_0.3_eV_of_the_conduction_band_bottom_percent": {"Ta 5d": 57, "Ti 3d": 25, "O 2p": 9, "Ra 6d": 7, "the rest": 2}, "shares_of_the_highest_filled_state_percent": {"Ti 3d": 82, "O 2p": 11, "Ta 5d": 5, "Ra 6d": 1, "the rest": 1}, "shares_of_the_lowest_empty_state_percent": {"Ta 5d": 58, "Ti 3d": 25, "Ra 6d": 8, "O 2p": 7, "the rest": 2}}, "structure": {"cell": {"a": 5.87, "b": 5.878, "c": 7.217, "alpha": 90.2, "beta": 90.25, "gamma": 119.73}, "sites": [["Ra", "1a", 0, 0, 0], ["Ra", "2i", 0.3351, 0.6708, 0.3361], ["Ti", "1b", 0, 0, 0.5], ["Ta", "2i", 0.3327, 0.6655, 0.827], ["O", "1c", 0, 0.5, 0], ["O", "1d", 0.5, 0, 0], ["O", "1e", 0.5, 0.5, 0], ["O", "2i", 0.1724, 0.3461, 0.6782], ["O", "2i", 0.1724, 0.825, 0.6774], ["O", "2i", 0.3505, 0.176, 0.3214]], "relaxed_in": "r²SCAN+U (U = 1.4 eV on Ti)", "starting_structure": "a guess, made by putting other elements into another crystal's structure, with its cell estimated from like compounds, by learned potentials and a fit to DFT's volumes"}, "ground_state": {"method": "r²SCAN+U", "program": "our DFT code", "energy_above_hull_meV_per_atom": 0, "magnetic_order": "antiferromagnetic"}, "notes_on_the_results": {"notes": ["The remaining notes are on the crystal's structure and ground state.", "The crystal's structure is within 0.1 Å of space group P-3m1.", "The crystal's relaxation began in space group P-3m1 with 15 atoms in the primitive cell, and didn't keep that symmetry.", "The electrons with a U may settle in several states, and this is the lowest that a search found in this cell."]}, "run_times": {"this_property": ["Our DFT code, r²SCAN+U single point with density of states, 2 runs (30 atoms, 60 k-points, 480-point k-mesh for the density of states, spin-polarised): 6.4 to 9.0 min each on 16 vCPUs (Intel Xeon).", "Of these, the runs added for the analysis of the shells (methods run: r²SCAN+U) used 2.4 vCPU-hours.", "Of these, the runs added for the analysis of the band edges (methods run: r²SCAN+U) used 1.7 vCPU-hours.", "A calculation may also rest on runs that weren't added for it."]}}